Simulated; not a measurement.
{"formula": "CuAs7PS7Br", "space_group": "P2_1/c", "property": "orbital make-up of the electronic states", "method": {"name": "r²SCAN+rVV10, with Löwdin's projections of the states", "program": "our DFT code", "known_error": "In our tests on 61 crystals, our DFT code and VASP agreed within 0.05 eV on a centre and 1 point on a share nine times in ten, but another choice of orbitals often changes a share by 10 to 60% of itself, and typically moves a centre by 0.1 eV, or by 0.3 for an early metal's d and 0.7 for a metal's p."}, "notes": ["Our DFT code projects the states on free atoms' orbitals, made orthogonal by Löwdin's method, and our own script averages over energy, so counts and shares are approximate.", "A shell's centre is the mean energy of the middle 80% of its filled states, over all its element's atoms, and its marks are the means around their 10% and 90% points. Its count includes its share of the bonds, so a formally empty shell has one too.", "Energies are from the valence-band top, and states are counted down to −12 eV, or −17 for As 4s, As 4p, P 3p, S 3p and Br 4p. A shell may have gaps between its marks, so its centre is a mean and needn't be a level. Weight in a distant band can pull a mark far out, and the centre too.", "The shares of the highest filled and the lowest empty state are means over any states that are degenerate with them. Those within 0.3 eV can differ, since a flatter band nearby can outweigh that state.", "The rest of the states lies in shells that aren't named, such as most elements' outer s, or in no orbital, as between the atoms. Most metals' empty p shells aren't projected on, so their neighbours' counts and shares take in part of that weight.", "These states are calculated without spin–orbit coupling, which would split Br 4p.", "The remaining notes are on the crystal's structure and ground state.", "r²SCAN binds monovalent Cu in halides too weakly against divalent Cu and the metal, by 0.3 to 0.5 eV for each Cu atom in our tests against measurement. So it makes the real CuCl, CuBr and CuI unstable, and halides with less Cu too stable.", "r²SCAN+rVV10 puts Cu's and Ag's filled d levels too high, so such a compound's gap is typically 0.6 to 1.1 eV too narrow, and can close."], "values": {"filled_shells": {"Cu 3d": {"electrons_per_atom": 9.7, "centre_eV": -1.5, "lower_mark_eV": -3.3, "upper_mark_eV": -0.3}, "As 4s": {"electrons_per_atom": 1.8, "centre_eV": -9.88, "lower_mark_eV": -14.6, "upper_mark_eV": -3.1}, "As 4p": {"electrons_per_atom": 3.0, "centre_eV": null, "lower_mark_eV": null, "upper_mark_eV": -0.6}, "P 3p": {"electrons_per_atom": 3.1, "centre_eV": null, "lower_mark_eV": null, "upper_mark_eV": -0.9}, "S 3p": {"electrons_per_atom": 4.4, "centre_eV": null, "lower_mark_eV": null, "upper_mark_eV": -0.8}, "Br 4p": {"electrons_per_atom": 5.5, "centre_eV": -2.16, "lower_mark_eV": -4.1, "upper_mark_eV": -0.5}}, "shares_within_0.3_eV_of_the_valence_band_top_percent": {"S 3p": 31, "Cu 3d": 29, "As 4p": 22, "Br 4p": 9, "P 3p": 4, "As 4s": 2, "the rest": 4}, "shares_within_0.3_eV_of_the_conduction_band_bottom_percent": {"As 4p": 56, "S 3p": 24, "As 4s": 7, "Br 4p": 1, "Cu 3d": 1, "P 3p": 1, "the rest": 11}, "shares_of_the_highest_filled_state_percent": {"S 3p": 36, "Cu 3d": 25, "As 4p": 16, "Br 4p": 10, "P 3p": 7, "As 4s": 2, "the rest": 4}, "shares_of_the_lowest_empty_state_percent": {"As 4p": 61, "S 3p": 19, "As 4s": 5, "Br 4p": 1, "Cu 3d": 1, "the rest": 13}}, "structure": {"cell": {"a": 9.656, "b": 13.353, "c": 13.759, "beta": 96.57}, "sites": [["Cu", "4e", 0.1135, 0.169, 0.2149], ["As", "4e", 0.0323, 0.1371, 0.9468], ["As", "4e", 0.089, 0.1102, 0.4934], ["As", "4e", 0.1233, 0.6701, 0.9241], ["As", "4e", 0.1444, 0.7434, 0.6639], ["As", "4e", 0.3444, 0.551, 0.2985], ["As", "4e", 0.4318, 0.056, 0.6713], ["As", "4e", 0.4797, 0.103, 0.8482], ["P", "4e", 0.3102, 0.0894, 0.2125], ["S", "4e", 0.016, 0.6144, 0.1639], ["S", "4e", 0.0639, 0.6651, 0.4108], ["S", "4e", 0.2055, 0.247, 0.9837], ["S", "4e", 0.2797, 0.6972, 0.0547], ["S", "4e", 0.3088, 0.5319, 0.6149], ["S", "4e", 0.3702, 0.0256, 0.3493], ["S", "4e", 0.4878, 0.1678, 0.1816], ["Br", "4e", 0.1484, 0.1478, 0.738]], "relaxed_in": "r²SCAN+rVV10", "starting_structure": "a measured one from the Crystallography Open Database"}, "ground_state": {"method": "r²SCAN+rVV10", "program": "our DFT code", "energy_above_hull_meV_per_atom": 2, "magnetic_order": "none"}, "notes_on_the_results": {"notes": ["Part of As 4p lies far down, among the s bands, which pull its lower mark down to −10.2 eV, and can pull its centre too, which comes out at −3.30 eV, so neither is given as a value.", "Part of P 3p lies far down, among the s bands, which pull its lower mark down to −13.1 eV, and can pull its centre too, which comes out at −5.53 eV, so neither is given as a value.", "Part of S 3p lies far down, among the s bands, which pull its lower mark down to −7.4 eV, and can pull its centre too, which comes out at −3.07 eV, so neither is given as a value."]}, "run_times": {"this_property": ["Our DFT code, r²SCAN+rVV10 single point with density of states (68 atoms, 3×3×3 k-mesh, 120-point k-mesh for the density of states): 11 min on 16 vCPUs (Intel Xeon)."]}}